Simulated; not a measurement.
{"formula": "NdHg", "space_group": "Pm-3m", "property": "relaxed structure and formation energy", "method": {"name": "r²SCAN", "program": "our DFT code", "known_error": "On compounds of trivalent lanthanides with 4f in the core in our tests, it missed measured volumes by 1.5% and five formation enthalpies by 0.1 eV per atom on average. Its competing phases and elements may have used one too. Put on one zero, their energies agreed within 0.13 meV per atom in nine of ten, but about one magnetic run in fifty ended in another state."}, "notes": ["A learned potential took the relaxation's first steps, and DFT finished it. No distortion of lower symmetry was looked for, except any that an order of spins or orbitals brings, so the crystal may be unstable against one.", "The values with spin–orbit coupling rest on a further run, with no atom moved and the spins started along c. All the others leave it out. In our tests on six compounds, our DFT code and VASP differed by 0.01 eV per atom on average in the coupling's effect on the formation energy. The coupling's change in the states at the Fermi level is from a coarse mesh of k-points, which in our tests left it up to 0.06 per eV per atom off.", "The hull is built from a list of measured and predicted phases of these elements, in the same method. Most of those were relaxed by a learned potential and then loosely by DFT, which in a few left the potential's cell as it was.", "The states at the Fermi level are averaged over about 0.1 eV.", "The formation energy is relative to double hcp Nd and solid Hg.", "Our list of phases has no other structure of this formula, so none was compared.", "Nd is calculated as trivalent, with its 4f electrons held in the core, so their moment and levels are left out. Its PAW file is pslibrary's, regenerated with an added f projector that was set by agreement with VASP.", "Holding 4f in the core leaves false steps in formation energy from one lanthanide to the next. The energy above the hull mostly cancels these steps. A frozen 4f shell overstates the lanthanides' contraction. In our r²SCAN tests against measured cells, insulators' volumes were typically 2% too large with Pr or Nd and 1 to 2% too small with Dy to Tm, against 0.5% too large with Y, La or Lu.", "Its values with spin–orbit coupling are our DFT code's without it, plus the changes that VASP finds in r²SCAN, since our DFT code can't add it with our PAW files that hold 4f electrons in the core."], "caution": "Some of these results are doubtful; see the notes after them.", "structure": {"cell": {"a": 3.812}, "sites": [["Nd", "1a", 0, 0, 0], ["Hg", "1b", 0.5, 0.5, 0.5]], "relaxed_in": "r²SCAN", "before_relaxation": {"source": "a measured one from the Crystallography Open Database", "space_group": "Pm-3m", "cell": {"a": 3.779}, "sites": [["Nd", "1a", 0, 0, 0], ["Hg", "1b", 0.5, 0.5, 0.5]]}}, "values": {"formation_energy_eV_per_atom": -0.567, "energy_above_hull_meV_per_atom": 0, "band_gap_eV": 0.0, "states_at_fermi_level_per_eV_per_atom": 1.1, "unenhanced_sommerfeld_coefficient_mJ_per_K2_per_mol_of_atoms": 2.58, "density_g_per_cm3": 10.33, "volume_Å3_per_atom": 27.71, "magnetic_order_without_4f_moments": "ferromagnetic", "kind_of_order_is_decided_in_this_method": true, "net_moment_without_4f_moments_μB_per_formula_unit": 0.47, "formation_energy_with_spin_orbit_eV_per_atom": -0.592, "band_gap_with_spin_orbit_eV": 0.0, "states_at_fermi_level_with_spin_orbit_per_eV_per_atom": 1.09, "dimensions_of_bonding": 3, "is_polar": false, "nearest_neighbours_Å": {"Nd–Hg": 3.3}, "neighbours": {"Nd": "8 Hg at 3.30 Å and 6 Nd at 3.81 Å", "Hg": "8 Nd at 3.30 Å [cube]"}, "shortest_distances_of_other_pairs_Å": {"Hg–Hg": 3.81}, "lowest_mixture_of_other_formulas": [{"formula": "Nd3Hg4", "space_group": "R-3", "share_of_atoms": 0.729, "formation_energy_eV_per_atom": -0.577, "structure_is_by_analogy": true}, {"formula": "Nd9Hg4", "space_group": "I4/m", "share_of_atoms": 0.271, "formation_energy_eV_per_atom": -0.396, "structure_is_by_analogy": true}], "energy_above_that_mixture_meV_per_atom": -39}, "measured": ["Measured at an unlisted temperature: a = 3.779 Å (Atti della Accademia Nazionale dei Lincei, Classe di Scienze Fisiche, Matematiche e Naturali, Rendiconti, Serie 8 10, 48, 1951; COD 1523853). The relaxed volume is 2.6% larger.", "Measured: volume 26.98 Å³/atom (diffraction)."], "notes_on_the_results": {"notes": ["Its only moments lie outside the 4f shells of Nd. The real crystal's order would be set by the 4f moments, which are left out.", "The relaxed crystal is itself among the listed phases, one from the Materials Project, and the Materials Project or the COD lists a sample in its space group.", "DFT often gives a metal weak moments, outside its 4f shells, that the real one lacks, so this one's may not be real."]}, "run_times": {"relaxation_and_ground_state": ["The learned potential PET-OMat, first guess at the structure, which DFT may not use (2 atoms): 9 s on 4 vCPUs (AMD EPYC).", "Our DFT code, r²SCAN single point, 8 runs: from 4 s (2 atoms, 1,372 k-points, light settings) to 10 s (4 atoms, 864 k-points, spin-polarised, light settings) on 4 vCPUs (AMD EPYC), summing to 49 s.", "Our DFT code, r²SCAN single point (8 atoms, 432 k-points, spin-polarised, light settings): 10 s on 16 vCPUs (AMD EPYC).", "Our DFT code, r²SCAN relaxation, 3 runs (2 atoms): from 10 s (13×13×13 k-mesh, spin-polarised, 4 steps) to 16 s (4,000 k-points, spin-polarised, 5 steps) on 4 vCPUs (AMD EPYC), summing to 37 s.", "Our DFT code, r²SCAN single point with band energies (2 atoms, 4,000 k-points, bands at 140 k-points, spin-polarised): 12 s on 4 vCPUs (AMD EPYC)."]}}